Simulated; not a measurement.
{"formula": "LiCa3OsO6", "space_group": "R-3c", "property": "the elastic constants, and the bulk, shear and Young's moduli, in a hybrid", "method": {"name": "small strains in a hybrid, starting from the crystal as relaxed in B3LYP", "program": "dft", "run_in": "B3LYP", "as_run": ["The DFT code strained the relaxed crystal in B3LYP. Its stresses aren't corrected for its coarse k-mesh, since we make no such correction for a magnetic insulator."], "in_general": "The crystal is strained slightly along each independent direction, in the hybrid that relaxed it and its own magnetic order. Each cell's atoms are relaxed on a coarse k-mesh, and r²SCAN's change of stress on a fine one corrects for that, except in a magnetic or correlated insulator, or where a strain nearly closes r²SCAN's gap. The moduli are Hill's means at 0 K. The DFT code relaxes the crystal and each strained cell's atoms, and gives the stresses. Our own scripts combine them and fit the constants."}, "notes": ["The DFT code strained the relaxed crystal in B3LYP. Its stresses aren't corrected for its coarse k-mesh, since we make no such correction for a magnetic insulator."], "structure": {"cell": {"a": 9.373, "c": 10.816}, "sites": [["Li", "6a", 0, 0, 0.25], ["Ca", "18e", 0.3483, 0, 0.25], ["Os", "6b", 0, 0, 0], ["O", "36f", 0.0318, 0.1848, 0.3946]], "relaxed_in": "B3LYP", "starting_structure": "a measured one from the Crystallography Open Database"}, "values": {"bulk_modulus_in_GPa": 100, "shear_modulus_in_GPa": 53, "Young's_modulus_in_GPa": 136}, "notes_on_the_results": {"notes": ["Elastic constants in GPa (atoms relaxed under strains of about 1%, x along a and y in the plane of a and b): C₁₁ = 160, C₁₂ = 81.9, C₁₃ = 50.8, C₃₃ = 212, C₄₄ = 61.0, C₁₄ = 2.0.", "A polycrystal, by Hill's mean: bulk modulus 99.7 GPa, shear modulus 53.4 GPa, Young's modulus 136 GPa, Poisson's ratio 0.27."]}, "run_times": {"this_calculation": ["B3LYP relaxation in a fixed cell for the elastic constants, 5 runs (22 atoms, 3×3×3 k-mesh, spin-polarised): from 63 s (4 steps) to 2.9 min (5 steps) on 16 vCPUs, summing to 11 min."]}}